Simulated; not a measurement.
{"formula": "ZrRuAs", "space_group": "P-62m", "property": "phonon-limited electrical resistivity", "method": {"name": "An attempt at harmonic phonons and their coupling to the electrons by linear response in r²SCAN, without spin–orbit coupling, and then at the Boltzmann equation, whose result our own script scales to the converged plasma energy", "program": "dft"}, "notes": ["The DFT code relaxed the crystal again in r²SCAN, where its volume is the same. Linear response gave its harmonic phonons and their coupling to the electrons, on a mesh that stands for a supercell 12 Å wide. The electrons' smearing of 0.4 eV, with which the phonons were calculated, can hide a weak charge-density wave. For the sums over the Fermi surface, the phonons and their coupling were interpolated onto a much denser mesh."], "caution": "Some of these results are doubtful; see the notes after them.", "structure": {"cell": {"a": 6.59, "c": 3.926}, "sites": [["Zr", "3f", 0.4182, 0, 0], ["Ru", "3g", 0.7559, 0, 0.5], ["As", "1a", 0, 0, 0], ["As", "2d", "1/3", "2/3", 0.5]], "relaxed_in": "r²SCAN", "starting_structure": "a calculated one from the Materials Project"}, "values": {"resistivity_300K_microohm_cm": null}, "ground_state": {"method": "r²SCAN", "program": "dft", "energy_above_hull_meV_per_atom": 7, "magnetic_order": "none"}, "notes_on_the_results": {"notes": ["No value is given. Its Fermi surface has features that are too fine for the mesh. There were 2 runs, in which the phonons' mesh, the k-points and the Fermi surface's mesh stood for supercells of the following widths. At 12, 35 and 94 Å, the Fermi surface wasn't well resolved, and λ was 2.05. At 12, 35 and 141 Å, the Fermi surface wasn't well resolved, and λ was 2.04. No larger mesh was tried, by our limits on a calculation's memory and time.", "The run's numbers follow all the same. They may be far off.", "By the Boltzmann equation, phonons give a perfect crystal 218 μΩ cm at 300 K, as the inverse of its mean conductivity. It is 531 in the plane of a and b, and 100 along c.", "Carriers, in r²SCAN: a plasma energy of 2.89 eV, 1.02 states per eV per atom at the Fermi level, and a root mean square speed of 0.23 × 10⁶ m/s. The plasma energy is a root mean square over directions. It is 1.94 in the plane of a and b, and 4.18 along c. The density of states is averaged over much less than 0.1 eV, and a mean over that range differs from it.", "Scattering: λ = 2.04, and λ_tr = 2.05 with each collision counted by how much it turns the current. Half of λ_tr comes from phonons under 10.2 meV. The lifetime, by Drude's formula, is 2.68 fs.", "In μΩ cm, the resistivity is 1207 λ_tr over the square of the plasma energy in eV, times 0.97 for how fully 300 K excites the phonons, and times 0.76 for the rest: the current favours the states that scatter least, and the bands change within kT of the Fermi level. With only the temperature and the phonons' excitation changed, as in Ziman's formula, it rises by 0.351% per K at 300 K, and falls to 41.9 μΩ cm at 77 K, where that formula errs high. Half of the resistivity at 77 K comes from phonons under 9.5 meV.", "The mean free path, weighted by the current, is 0.877 nm. That is so short that a real crystal's resistivity would begin to saturate, below this value. A square wire 8 nm wide along c, the best of three directions at right angles, would have 104 μΩ cm, if its walls scatter every electron diffusely. Wires in other directions may differ: in our two tests on cubic metals, they gave up to 7% more in NiAl, and about twice as much in ReO₃.", "By Drude's formula, the resistivity is scaled from the plasma energy on the Fermi surface's mesh to the converged one. The mean free path isn't scaled, and its change with the mesh isn't given. With an eighth of the points on the mesh for the Fermi surface, the resistivity comes out within 1%, and the wire's differs by under 1%. The density of states on the mesh for the Fermi surface is 17% above the converged one, so λ is probably about as much too high. The figure that is given for the states at the Fermi level is the converged one, and not the mesh's. These numbers are from the run at 12, 35 and 141 Å. At q = (0, 0, 0.5) and q = (0.5, 0, 0.5) in the reciprocal axes of the cell that is given, where a distortion would double the primitive cell, the phonons are merely interpolated, so an instability there could be missed.", "Its λ is over 1.3, and one so large is often overstated. In our test, three compounds with one got about two to four times the λ that measurements give. The resistivity rises with λ. The Fermi level lies on a narrow peak, where the density of states is 88% above its mean over about 0.2 eV either way. The smeared phonons don't feel that peak, and scattering would wash it out, so λ may be too high. Spin fluctuations are left out, and if they are strong here they would add to the resistivity.", "The remaining notes are on the crystal's structure and ground state.", "The crystal lies 7 meV per atom above another structure of this formula, one built by analogy with a form of ZrRuP, in space group Pnma."], "on_the_method": {"known_error": "In our tests it gave 0.35 to 1.6 times the measured resistivities of 37 compounds, and typically 0.85 times. Those runs had passed the checks that this one failed."}}, "run_times": {"this_property": ["r²SCAN single point, 2 runs (9 atoms): 5 s (96 k-points) and 16 s (832 k-points) on 4 vCPUs.", "r²SCAN relaxation (9 atoms, 360 k-points, 2 steps): 15 s on 4 vCPUs (AMD EPYC).", "r²SCAN DFPT electron–phonon coupling with its ground state, Boltzmann resistivity and Eliashberg equations, 2 runs (9 atoms, 324 k-points, 12-point q-mesh): 6.6 min (6,144-point fine k- and q-mesh) and 8.0 min (20,736-point fine k- and q-mesh) on 60 vCPUs (AMD EPYC).", "Together these used 15 vCPU-hours."]}}